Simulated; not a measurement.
{"formula": "K2CrO4", "space_group": "Pnma", "property": "relaxed structure and ground state", "method": {"name": "r²SCAN0", "program": "dft", "in_general": "The crystal is relaxed with density functional theory in a plane-wave PAW code, using r²SCAN0, a hybrid of r²SCAN with a quarter of exact exchange, with spin. DFT starts from a learned potential's guess (PET-MAD or PET-OMat) where that lies near the starting structure, and from the starting structure too where the guess goes far. A few collinear magnetic orders are tried wherever a moment survives, and the relaxation keeps the starting symmetry unless such an order lowers it. All this is at 0 K, for perfectly ordered crystals, without zero-point energy, spin–orbit coupling, a Hubbard U or long-range dispersion forces. Here r²SCAN relaxes each crystal first and searches its magnetic orders. r²SCAN0 then relaxes it again on a coarser k-mesh, and its energy is corrected to the usual mesh by the change that r²SCAN shows between the two. In HSE06, where we tested it, that leaves an error of about 2 meV per atom in an insulator, and up to 20 in a metal. Where both functionals give a crystal no moments and a gap of over 0.15 eV, and r²SCAN shows that the coarser mesh displaces its structure, that is corrected in the same way."}, "values": {"volume_Å3_per_atom": 16.32, "density_g_per_cm3": 2.82, "formation_energy_eV_per_atom": -1.888, "band_gap_eV": 5.73, "least_direct_gap_eV": 5.73, "magnetic_order": "none"}, "structure": {"cell": {"a": 7.596, "b": 5.836, "c": 10.31}, "sites": [["K", "4c", 0.0118, 0.25, 0.199], ["K", "4c", 0.3355, 0.25, 0.916], ["Cr", "4c", 0.2719, 0.25, 0.5782], ["O", "4c", 0.2003, 0.25, 0.4297], ["O", "4c", 0.4841, 0.25, 0.5805], ["O", "8d", 0.1978, 0.0236, 0.6508]], "relaxed_in": "r²SCAN0", "starting_structure": "a measured one from the Crystallography Open Database", "before_relaxation": {"space_group": "Pnma", "cell": {"a": 7.663, "b": 5.922, "c": 10.388}, "sites": [["K", "4c", 0.0111, 0.25, 0.1998], ["K", "4c", 0.3346, 0.25, 0.9145], ["Cr", "4c", 0.271, 0.25, 0.5794], ["O", "4c", 0.1976, 0.25, 0.43], ["O", "4c", 0.4845, 0.25, 0.58], ["O", "8d", 0.1978, 0.0233, 0.6529]]}}, "measured": ["Measured at an unlisted temperature: a = 7.663 Å, b = 5.922 Å and c = 10.388 Å (McGinnety, Acta Crystallographica B, 1972; COD 9007570). The relaxed volume is 3.0% smaller. In the measured cell, the relaxed fractional coordinates put every atom within 0.03 Å of its measured place."], "notes_on_the_results": {"notes": ["Relaxed K₂CrO₄: space group Pnma, 28 atoms in the primitive cell, 16.32 Å³ per atom, 2.82 g/cm³", "Neighbours: K1 has 9 O at 2.71 to 3.16 Å. K2 has 10 O at 2.67 to 3.21 Å [1 more O at 3.64 Å]. Cr has 4 O (1 at 1.61 and 3 at 1.62 Å) [CrO₄ tetrahedron]. O1 has 1 Cr at 1.62 Å and 5 K at 2.71 to 3.19 Å. O2 has 1 Cr at 1.61 Å and 4 K (1 at 2.67, 1 at 2.89 and 2 at 3.16 Å). O3 has 1 Cr at 1.62 Å and 5 K at 2.74 to 3.21 Å. The shortest K–Cr distance is 3.31 Å and K–K 3.82 Å.", "Formation energy: −1.888 eV per atom, from bcc K (space group Im-3m), antiferromagnetic bcc Cr (space group Im-3m) and O₂ molecules.", "Magnetism: no moments. No lower state with moments came from a search in r²SCAN, or from a start with high spins in r²SCAN0.", "r²SCAN had relaxed the crystal to 16.52 Å³ per atom.", "Band gap (r²SCAN0): 5.73 eV, direct, at Γ. On this structure r²SCAN's gap is 3.53 eV, and direct."]}, "run_times": {"this_calculation": ["The learned potential PET-OMat, first guess at the structure, which DFT may not use (28 atoms): 11 s on 4 vCPUs (AMD EPYC).", "r²SCAN single point, 3 runs (28 atoms): from 15 s (90 k-points) to 53 s (24 k-points, spin-polarised) on 4 vCPUs, summing to 83 s.", "r²SCAN single point (28 atoms, 90 k-points): 19 s on 16 vCPUs (AMD EPYC).", "r²SCAN relaxation (28 atoms, 24 k-points, 7 steps): 54 s on 16 vCPUs (AMD EPYC).", "r²SCAN0 single point, 3 runs (28 atoms, 8 k-points): from 69 s to 8.0 min (spin-polarised) on 16 vCPUs (Intel Xeon), summing to 14 min.", "PBEsol+U single point (28 atoms, 8 k-points, spin-polarised): 16 s on 4 vCPUs (Intel Xeon).", "r²SCAN0 relaxation (28 atoms, 8 k-points, 6 steps): 7.5 min on 16 vCPUs (AMD EPYC).", "r²SCAN single point with band energies, 2 runs (28 atoms, 24 k-points): 12 s (bands at 15 k-points) and 19 s (bands at 57 k-points) on 16 vCPUs (AMD EPYC).", "r²SCAN0 single point with band energies (28 atoms, 18 k-points, bands at 1 k-point): 2.9 min on 16 vCPUs (AMD EPYC).", "Together these used 7.2 vCPU-hours."]}}